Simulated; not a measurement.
{"property": "capture of carriers at a defect's level", "host": "wurtzite AlN", "formula": "AlN", "space_group": "P6_3mc", "defect": "Mg on a site of Al", "symbol": "Mg_Al", "level": "(0/-1)", "series": ["Capture at the levels of Mg_Al in wurtzite AlN", "Capture at the (0/-1) level of Mg_Al in wurtzite AlN, alone and with a neighbouring defect", "Capture at the (0/-1) level of defects on a site of Al in wurtzite AlN", "Capture at the (0/-1) level of Mg on a cation's site, in several hosts"], "method": "Every value is calculated by DFT, and not measured, in our plane-wave PAW DFT code. Each is under its method's name: the screened hybrid HSE06; DD-r²SCAN, which is r²SCAN with a share of 1/ε∞ = 0.236 of unscreened exact exchange; the middle-range hybrid HISS; or plain r²SCAN, whose gap is too narrow. The cell has 160 sites, on r²SCAN's lattice, with one mean-value k-point and smooth cutoffs centred on 480 eV (HSE06 and HISS) and 510 eV (DD-r²SCAN and r²SCAN). Each charge's start came from a search of many sites, shapes and spins in r²SCAN and HSE06, on an earlier build. HSE06 relaxed those starts. To find two states that a downhill path joins, one charge's structure is then given the other charge and relaxed. Each method relaxed both states at those spins, and followed each along the line through the minima, with closed shells kept unpolarised. Lower electronic states were searched for at both minima's structures, and not at the other points. The points take a looser SCF tolerance than the default, which moved a test's energy by under 0.2 meV. Where the carrier leaves its orbital on the defect, the difference of the two curves is extended as a straight line. Levels have Kumagai and Oba's correction (Phys. Rev. B 89, 195205), and count from that method's own band edges. The ions beyond the cell are added, as a second vibration that a point charge displaces, to the relaxation energies, Huang–Rhys factors, light, barriers and cross-sections. Cross-sections follow Alkauskas, Yan and Van de Walle (Phys. Rev. B 90, 075202), on each method's anharmonic curves. All take HSE06's electron–phonon coupling with the bands within 26 meV of the edge, uncorrected for the cell's charge, and a point charge's Sommerfeld factor at HSE06's harmonic mean mass. That analysis is by our own code. There is no spin–orbit coupling, dispersion term, vibrational entropy or narrowing of the gap by vibrations.", "lab_check": {"result": "This kind missed most of the marks that were set before it was compared with measurements. Only its levels passed. The figures are HSE06's, mostly for Si, Ge and GaN, and no gate oxide or silicon nitride was checked.", "levels": "Passed in HSE06 and DD-r²SCAN, and missed in the other two. 55 of 57 were found, and missed by 0.13 eV on average (10% of the gap), and by up to 0.67. DD-r²SCAN's missed by 0.13, HISS's by 0.18 and r²SCAN's by 0.28. Differences within a host missed by 0.14 eV, which is 90% of their mean size, though those over 0.2 eV had the right sign in 93% of pairs. The only three in oxides (Ga₂O₃ and ZnO) were all about 0.4 eV too shallow (34 to 71% of their depth). HSE06's gaps of GaN and AlN are 8% too narrow, and the other hybrids' 5 to 16% too wide. Oxides' gaps may be further off.", "relaxation_energies": "Missed. 20 were too large by 0.17 eV on average (53% of the measured mean), as an offset and not a factor, and the other hybrids' were larger still. In GaN about 0.07 eV of that comes from how the measured ones are defined. Changes within a host were good to 28%, and those over 0.1 eV had the right sign in 96% of pairs. Ten phonon energies were 37% too low, largely as they leave out the ions beyond the cell.", "light": "Missed. All 16 energies were too low, by 0.45 eV on average (17%; DD-r²SCAN's missed by 12% and HISS's by 11%) and by up to 1.3 in ZnO, though changes over 0.2 eV within a host all had the right sign. Ten widths in GaN were within 11% on average, but their order was unreliable.", "cross_sections": "Missed badly. 30 of 44 got a value. The 16 that release under three times their relaxation energy were off by a median factor of 10, and by up to 10⁵. The other 14 were off by a median factor of about 6,000, and by up to 10¹⁰ or more, nearly all too low, as were all 7 at attractive centres.", "barriers": "Missed. The cross-sections' own had a value for only 11, which missed by 0.02 eV on average, or as much as their size. Of the 16 classical barriers on the curves, 8 were under 0.1 eV, and the rest were 0.12 to 2.3 eV. So a high barrier or a small cross-section here doesn't show that the real capture is slow."}, "known_error": "A random sample, of 69 levels of 25 defects, was repeated in HSE06 in a cell about twice as large, at one k-point. In gaps over 2 eV the levels moved by 0.3% of the gap on average, the relaxation energies by 1.5% of their mean and the barriers by 5% of theirs. In narrower gaps those were 1.3%, 7% and 27%, the last mostly in a few cases. Cross-sections typically moved under twofold, but at worst by over 10⁵ (in Ge). By the later, fuller set of those repeats, about one in nine distances between the minima, and one in seven Huang–Rhys factors, moved by 10% or more. Searching 26 crossings in all coordinates changed their barriers by about 20% of their mean, and lowered 5 by over 0.1 eV. In a small cell, VASP's HSE06 repeated 172 sums of the two relaxation energies to 0.3% of their mean in the wider gaps, and to 0.5% in the narrower. In one more it ended in another electronic state, and was 55% higher. A barrier that rests on an extended curve is rough. Searching 61 defects again, with three times the random moves, found a lower state at 7 of their 183 stable charges (4%).", "definitions": "Q is the mass-weighted distance along the straight line from the higher charge's minimum (x = 0) to the lower's (x = 1). A charge's relaxation energy is its energy at the other's structure above its own minimum. Its phonon energy is from the cell's curvature along Q about that minimum, and its Huang–Rhys factor counts the phonons in its relaxation. A barrier on the curves is the least classical energy at which the two states meet, with the carrier at its band's edge. Tunnelling or a crossing off the line can make a real activation energy far lower, and a repulsive centre's field adds to it. Marcus's is (released − λ)²/4λ, for the mean relaxation energy λ, where the two are within twofold. A capture is inverted if it releases more than the final charge's relaxation energy. Light's energies are vertical ones, between the level and that band's edge. They're given where they lie in the gap and both charges keep the carrier on the defect, and don't show that it glows. A width is at half height, for a Gaussian. It takes one vibration along the line for all those in the cell, and so is narrower than they would give wherever soft and stiff ones both take part. A cross-section is for direct capture by many phonons alone, into one final structure, and is the coefficient over √(3kT/m), with the density-of-states mass. It leaves out capture through excited or hydrogen-like states, other vibrations, Auger capture and light, so a real one can be far larger. The carrier is taken to be in its band, though many oxides trap holes by themselves. A host's atom between the sites, with an empty site beside it, has sometimes just swung aside by about 1 Å, with its bonds whole. A small v is a vacancy.", "band_gap_eV": {"HSE06": 5.59, "DD-r²SCAN": 6.65, "HISS": 6.62, "r²SCAN": 4.91}, "level_above_valence_band_eV": {"HSE06": 0.67, "DD-r²SCAN": 1.17, "HISS": 1.07, "r²SCAN": 0.29}, "distance_between_the_minima_u½Å": {"HSE06": 1.14, "DD-r²SCAN": 1.25, "HISS": 1.34, "r²SCAN": 0.79}, "longest_move_of_an_atom_Å": {"HSE06": 0.13, "DD-r²SCAN": 0.15, "HISS": 0.17, "r²SCAN": 0.07}, "part_of_each_relaxation_energy_from_ions_beyond_the_cell_eV": 0.2, "states": [{"charge": 0, "net_spin_μB": 1, "structure_in_HSE06": "One Mg lies on a 4-fold site of Al, with 4 N at 1.99 to 2.25 Å.", "relaxation_is_a_rough_one_from_an_extended_curve_in": "HSE06 and r²SCAN", "relaxation_energy_eV": {"HSE06": 0.6, "DD-r²SCAN": 0.72, "HISS": 0.84, "r²SCAN": 0.37}, "phonon_energy_meV": {"HSE06": 53, "DD-r²SCAN": 54, "HISS": 55, "r²SCAN": 45}, "Huang_Rhys_factor": {"HSE06": 9.4, "DD-r²SCAN": 11.0, "HISS": 14.0, "r²SCAN": 5.6}}, {"charge": -1, "net_spin_μB": 0, "structure_in_HSE06": "One Mg lies on a 4-fold site of Al, with 4 N at 2.02 to 2.05 Å.", "relaxation_energy_eV": {"HSE06": 0.8, "DD-r²SCAN": 0.93, "HISS": 1.02, "r²SCAN": 0.51}, "phonon_energy_meV": {"HSE06": 65, "DD-r²SCAN": 66, "HISS": 65, "r²SCAN": 65}, "Huang_Rhys_factor": {"HSE06": 11.0, "DD-r²SCAN": 13.0, "HISS": 14.0, "r²SCAN": 6.5}}], "electron_capture": {"reaction": "Mg_Al(0) + e⁻ → Mg_Al(-1)", "centre": "neutral", "energy_released_eV": {"HSE06": 4.93, "DD-r²SCAN": 5.48, "HISS": 5.55, "r²SCAN": 4.62}, "barrier_on_the_curves_eV": {"HSE06": "over 2.5", "DD-r²SCAN": "over 2.5", "HISS": "over 2.5", "r²SCAN": "over 2.5"}, "Marcus's_barrier_eV": {"HSE06": "over 2.5", "DD-r²SCAN": "over 2.5", "HISS": "over 2.5", "r²SCAN": "over 2.5"}, "emitted_light_eV": {"HSE06": 4.12, "DD-r²SCAN": 4.55, "HISS": 4.53, "r²SCAN": 4.11}, "its_width_at_0_K_eV": {"HSE06": 0.6, "DD-r²SCAN": 0.62, "HISS": 0.64, "r²SCAN": 0.52}, "absorbed_light_that_frees_the_carrier_eV": {"DD-r²SCAN": 6.21, "HISS": 6.39}, "doubts_on_the_cross_section": "In HSE06 the capture releases over three times its relaxation energy, where one vibration gives far too little, and other routes usually take over.", "direct_multiphonon_cross_section_at_300_K_cm²": {"HSE06": "under 1e-24", "DD-r²SCAN": "under 1e-24", "HISS": "under 1e-24", "r²SCAN": "under 1e-24"}, "in_HSE06": {"coupling_eV_per_u½Å": 0.02, "coupling_taken_at": "Mg_Al(0)", "Sommerfeld_factor_at_300_K": 1.0}}, "hole_capture": {"reaction": "Mg_Al(-1) + h⁺ → Mg_Al(0)", "centre": "attractive", "energy_released_eV": {"HSE06": 0.67, "DD-r²SCAN": 1.17, "HISS": 1.07, "r²SCAN": 0.29}, "barrier_rests_on_an_extended_curve_in": "HSE06, DD-r²SCAN, HISS and r²SCAN", "barrier_on_the_curves_eV": {"HSE06": 0.0, "HISS": 0.02, "r²SCAN": 0.01}, "Marcus's_barrier_eV": {"HSE06": 0.0, "DD-r²SCAN": 0.03, "HISS": 0.01, "r²SCAN": 0.01}, "emitted_light_eV": {"DD-r²SCAN": 0.44, "HISS": 0.23}, "absorbed_light_that_frees_the_carrier_eV": {"HSE06": 1.47, "DD-r²SCAN": 2.1, "HISS": 2.09, "r²SCAN": 0.79}, "doubts_on_the_cross_section": "A value over 2.7e-14 cm² passes what s-wave scattering allows at 300 K, so it only shows that the capture is very fast.", "direct_multiphonon_cross_section_at_300_K_cm²": {"HSE06": 1.7e-12, "DD-r²SCAN": 3.9e-13, "HISS": 1.5e-12, "r²SCAN": 8.5e-13}, "its_range_among_the_hybrids_in_decades": 0.6, "in_HSE06": {"coupling_eV_per_u½Å": 0.16, "coupling_taken_at": "Mg_Al(0)", "Sommerfeld_factor_at_300_K": 16.0, "coefficient_at_300_K_cm³_per_s": 1.6e-05, "cross_section_cm²": {"150 K": 3.4e-12, "450 K": 1.1e-12}, "its_activation_energy_near_300_K_eV": -0.03}}, "agreement_between_methods": {"the_level_lies": {"in the gap's lower half": "HSE06, DD-r²SCAN, HISS and r²SCAN"}, "the_lower_barrier_on_the_curves_is": {"the hole's": "HSE06, DD-r²SCAN, HISS and r²SCAN"}, "the_electron's_capture_is": {"inverted": "HSE06, DD-r²SCAN, HISS and r²SCAN"}, "the_hole's_capture_is": {"inverted": "HSE06, DD-r²SCAN and HISS", "not inverted": "r²SCAN"}, "range_of_λ_among_the_hybrids_as_percent_of_its_mean": 28}, "atoms_in_HSE06": {"orbital_that_takes_the_carrier": "By Löwdin's projections at x = 0.5 and one k-point, which can make like atoms differ, it has 53% on N4 (mostly p), 6% on N5 (mostly p), 6% on N7 (mostly p), 6% on N6 (mostly p) and 5% on N3 (mostly p), and 7% on the half of the atoms that is furthest from the defect.", "bonds_and_near_distances_that_change_most_Å_from_0_to_-1": ["N4–Mg1 2.251 → 2.052", "N4–Al1 1.911 → 1.847", "N4–Al3 1.910 → 1.846", "Al2–N4 1.910 → 1.846", "N1–Mg1 1.985 → 2.022", "N2–Mg1 1.985 → 2.021"], "columns": "atom | place at x = 0, in Å from the defect's middle | move to x = 1, in Å | moments at x = 0 and 1, in μB | Bader charges likewise", "nearest_atoms": ["Mg1 | 0.00 0.00 0.00 | 0.00 0.00 0.13 | 0.03 0.00 | 1.68 1.68", "N1 | 1.67 -0.97 -0.47 | 0.00 0.00 -0.02 | 0.03 0.00 | -2.44 -2.46", "N2 | -1.67 -0.97 -0.47 | 0.00 0.00 -0.02 | 0.03 0.00 | -2.44 -2.46", "N3 | 0.00 1.93 -0.47 | 0.00 -0.01 -0.02 | 0.03 0.00 | -2.44 -2.46", "N4 | 0.00 0.00 2.25 | 0.00 0.00 -0.07 | 0.58 0.00 | -1.92 -2.47", "Al1 | 0.00 1.87 2.64 | 0.00 -0.08 0.00 | 0.02 0.00 | 2.48 2.48", "Al2 | 1.62 -0.94 2.63 | -0.07 0.04 0.01 | 0.02 0.00 | 2.48 2.48", "Al3 | -1.62 -0.94 2.64 | 0.07 0.04 0.00 | 0.02 0.00 | 2.48 2.48", "N5 | 1.56 -0.90 4.53 | 0.01 -0.01 0.02 | 0.05 0.00 | -2.45 -2.49", "N6 | 0.00 1.80 4.53 | 0.00 0.01 0.02 | 0.05 0.00 | -2.45 -2.49", "N7 | -1.56 -0.90 4.53 | -0.01 -0.01 0.02 | 0.05 0.00 | -2.45 -2.49"]}, "curves_in_HSE06": {"columns": "x | Q in u½Å | the cell's energy in eV above its own minimum, of Mg_Al(0) | of Mg_Al(-1). Brackets mark a point that the curve leaves out, as one charge's electrons are changing their state there or before it, and a dash one that wasn't obtained.", "points": ["-2.46 | -2.80 | 2.591 | 6.097", "-1.80 | -2.04 | 1.394 | 4.149", "-1.17 | -1.33 | 0.599 | 2.615", "-0.58 | -0.66 | 0.146 | 1.442", "0.00 | 0.00 | 0.000 | 0.604", "0.25 | 0.28 | 0.027 | 0.347", "0.50 | 0.57 | 0.103 | 0.157", "0.75 | 0.85 | 0.223 | 0.040", "1.00 | 1.14 | (0.368) | 0.000", "1.47 | 1.67 | (0.614) | 0.151", "1.93 | 2.19 | – | 0.619", "2.37 | 2.69 | – | 1.423", "2.81 | 3.19 | – | 2.630"]}, "host_crystal": {"primitive_cell_Å": ["3.1071 0.0000 0.0000", "-1.5536 2.6908 0.0000", "0.0000 0.0000 4.9789"], "supercell_matrix": [[-4, 0, 0], [1, -2, 2], [2, 5, 0]], "nearest_image_Å": 12.4, "means_over_directions_in_r²SCAN": {"optical_permittivity": 4.24, "static_permittivity": 8.23, "mean_longitudinal_optical_phonon_meV": 113}, "masses_of_one_band_and_valley_in_HSE06": {"electron": {"density_of_states": 0.3, "harmonic_mean": 0.3}, "hole": {"density_of_states": 1.6, "harmonic_mean": 0.64}}}, "run_times": ["HSE06 relaxation and search for lower electronic states in our DFT code, 2 runs (160 atoms): 17 to 21 s each on one H100.", "HSE06 relaxation and search for lower electronic states in our DFT code (160 atoms): 19 s on one H200.", "HSE06 in our DFT code: both charges' relaxations, the points of both curves, and the searches for lower electronic states (160 atoms): 104 s on one H100.", "HSE06 relaxation of the perfect supercell, and band edges in the primitive cell, in our DFT code (160 atoms): 16 s on one H200.", "HSE06 electron–phonon couplings with the band edges in our DFT code (160 atoms): 79 s on one H100.", "DD-r²SCAN in our DFT code: both charges' relaxations, the points of both curves, and the searches for lower electronic states (160 atoms): 129 s on one H100.", "DD-r²SCAN relaxation of the perfect supercell, and band edges in the primitive cell, in our DFT code (160 atoms): 17 s on one H200.", "HISS in our DFT code: both charges' relaxations, the points of both curves, and the searches for lower electronic states (160 atoms): 142 s on one H100.", "HISS relaxation of the perfect supercell, and band edges in the primitive cell, in our DFT code (160 atoms): 34 s on one H200.", "r²SCAN in our DFT code: both charges' relaxations, the points of both curves, and the searches for lower electronic states (160 atoms): 438 s on 32 vCPUs (AMD EPYC 9755).", "r²SCAN relaxation of the perfect supercell, and band edges in the primitive cell, in our DFT code (160 atoms): 12 s on one H200."]}